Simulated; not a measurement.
{"formula": "FeTaO4", "space_group": "P2/c", "property": "magnetic ground state among collinear orders", "method": {"name": "r²SCAN+U (U = 2.5 eV on Fe)", "program": "dft", "known_error": "On oxides and halides with a U in our tests, it told rightly whether a magnet has a net moment or is an antiferromagnet in 158 of 184, missed measured ordered moments by 0.3 μB on average, and gave an order to 10 of 11 that really have none. Its competing phases and elements may have used one too. Put on one zero, their energies agreed within 0.13 meV per atom in nine of ten, but about one magnetic run in fifty ended in another state."}, "notes": ["The moments are spins alone, and a site's is that within a sphere whose radius is about 0.4 of its atom's shortest bond.", "A label such as O1 counts that element's sites, in the structure's order.", "The values with spin–orbit coupling rest on a further run, with no atom moved and the spins started along c. All the others leave it out.", "In our tests on oxides, the gap in r²SCAN with a U missed measured ones by 0.5 eV on average, and was about as often too wide as too narrow."], "caution": "Some of these results are doubtful; see the notes after them.", "values": {"magnetic_order": "antiferromagnetic", "kind_of_order_is_decided_in_this_method": true, "net_moment_μB_per_formula_unit": 0.0, "site_moments_μB": {"Fe": [4.02, -4.02], "O1": [0.14, -0.14], "O2": [0.08, -0.08]}, "with_spin_orbit": {"sizes_of_spin_moments_μB": {"Fe": 4.02}}, "without_it_on_the_same_k_points": {"sizes_of_spin_moments_μB": {"Fe": 4.02}}, "list_of_orders": [{"order": "the ground state's order (spins opposed in none of the Fe–Fe pairs at 3.12 Å, none at 4.53 Å and all at 4.65 Å)", "energy_meV_per_magnetic_atom": -16.1}, {"order": "spins opposed in none of the Fe–Fe pairs at 3.12 Å, all at 4.53 Å and none at 4.65 Å", "energy_meV_per_magnetic_atom": -10.7}, {"order": "spins opposed in half of the Fe–Fe pairs at 3.12 Å, half at 4.53 Å and none at 4.65 Å", "energy_meV_per_magnetic_atom": -9.3}, {"order": "spins opposed in all of the Fe–Fe pairs at 3.12 Å, all at 4.53 Å and none at 4.65 Å", "energy_meV_per_magnetic_atom": -9.2}, {"order": "parallel spins", "energy_meV_per_magnetic_atom": 0}]}, "structure": {"cell": {"a": 4.654, "b": 5.629, "c": 5.013, "beta": 90.14}, "sites": [["Fe", "2e", 0, 0.165, 0.25], ["Ta", "2f", 0.5, 0.6782, 0.25], ["O", "4g", 0.2316, 0.1159, 0.9153], ["O", "4g", 0.2755, 0.3873, 0.4228]], "relaxed_in": "r²SCAN+U (U = 2.5 eV on Fe)", "starting_structure": "a calculated one from the Alexandria database"}, "ground_state": {"method": "r²SCAN+U", "program": "dft", "energy_above_hull_meV_per_atom": 0}, "notes_on_the_results": {"notes": ["By their coarse meshes of k-points, the list's energies can be several meV off.", "Spins are parallel out to 4.53 Å, and opposed in all of the Fe–Fe pairs at 4.65 Å and in none at 5.01 Å. The spins form alternating (100) layers, 4.7 Å apart.", "This is the lowest state found from 13 collinear starts. The list's distances and energies, per Fe, are from rougher runs with fewer k-points, on the structure relaxed from parallel spins. With the full k-points, and relaxed only where that promised a gain, this state lies 16.2 meV per Fe below parallel spins. Relaxing this order promised next to no gain, so its structure is the one to which the parallel start relaxed. The list leaves out further states, from −8.8 up."]}}